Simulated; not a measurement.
{"step": "Ru(PhEt)(chd)* → Ru(cyclo[CH2CHCHCHCHCH])(PhEt)* + H*", "covered_by": "NH*, 6 in the cell, or 3.8 a nm²", "abbreviations": {"PhEt": "ethylbenzene, C8H10", "chd": "1,3-cyclohexadiene, C6H8"}, "face": "Ru(0001)", "about": "Part of a network of reactions for the thermal atomic layer deposition of Ru on itself. The slab was cut from the crystal at rev-vdW-DF2's lattice (a = 2.711, c = 4.276 Å), and is 6.4 Å thick, with its lowest 50% of atoms held. In rev-vdW-DF2's tests of this slab with Cl, CO and an adatom, a finer k-mesh than the energies' moved an energy of adsorption by up to 0.01 eV (0.5%), a wider cell (where the site was the same) by 0.01 eV (0.6%), and more held layers by 0.07 eV (3.3%), where the percentages are of those energies' mean size.", "method": "Plane-wave PAW DFT in our DFT code. rev-vdW-DF2 made the structures and vibrations, from starts that learned potentials proposed, and r²SCAN+rVV10, optB88-vdW and RPBE are single points on those structures. optB88-vdW is close kin to rev-vdW-DF2, so their agreement shows little. RPBE has no dispersion, so it binds large fragments too weakly, to the slab and to each other. A star marks what is adsorbed. Energies are electronic, with no zero-point energy unless they say so. PET-MAD ran with D3 dispersion. The slab is Ru100, with its lowest 50 atoms held, in a cell of 1.59 nm² by 27.5 Å, with a dipole correction. Its k-mesh is 2×2 shifted for structures and 3×3 shifted for energies, which are extrapolated from a Gaussian smearing of 0.2 eV. Each energy had a search for lower electronic states. rev-vdW-DF2's also tested for a magnet, and the other methods have spin only where it found one. In a bond or a structure the slab's atoms are marked (s) and the layer's (l), and z is from the slab's highest atom under the layer alone. Atoms count as bonded within 1.22 times the sum of their covalent radii plus 0.1 Å, and hollows of different stacking aren't told apart. Wavenumbers are with the slab held still, so by the reduced mass the stretch of a bond to one of its atoms is too low, by up to about half where that atom is much the lighter. The layer is held still too, so the stretch of a heavy atom's bond to one of its light atoms can be several times too low. The layer's copies are spectators, and whatever the equation names is added to them. Every structure has that same count, which stay whole on the slab but are arranged anew, and its energy is taken against the layer alone, as its own search arranged it, which needn't be the lowest way. What is added can squeeze the spectators into the rest of a small cell, which can cost more than on a wide face at this coverage. Only a metal atom that is added, bare or in a complex, may bond to spectators, and not if one of its ligands is their like. Any other bond to one counts as another species, and so as another step. Whether such a layer would form, or last at a process's temperature, isn't tested here. Each reactant and product is at its lowest found, in a cell of its own with the whole layer. But Ru(PhEt)(chd)* was sought by landing the free molecule, so a lower form may lie behind a barrier. A path may pass through such a form, and the values still count from the given one.", "the_layer_alone_in_rev-vdW-DF2": {"copies_by_their_bonds": {"N to 3 Ru": 6}}, "search": "The learned potential PET-MAD began 18 scans and 40 guesses with the bonds half made, tried tops in 64 further arrangements of the spectators, and refined the lowest. DFT tried 3 of its lowest paths, and a lower one may exist. Moves between sites, of the spectators too, are taken to be faster than the step.", "known_errors": ["Against 15 barriers of small molecules on Ru, Rh, Ir and NiAl, derived from measurements (three are those of functionals that match molecular beams, one of them RPBE), the mean absolute error was 0.41 eV (46% of the mean size) in rev-vdW-DF2, 0.50 (55%) in r²SCAN+rVV10, 0.35 (39%) in optB88-vdW and 0.16 (18%) in RPBE. On average rev-vdW-DF2 put the 7 from the gas 0.56 eV (77%) too low, the 5 splittings on the surface 0.29 eV (31%) too low and the 3 recombinations 0.28 eV (22%) too high. In rev-vdW-DF2, 29 differences between them of over 0.2 eV (0.87 on average) were 58% off, and 86% had the right sign. So rev-vdW-DF2 missed our pass mark (0.2 eV and 25%, with differences under 50% off and 85% right in sign). RPBE met it. Trends between faces are barely tested. No measured case had a halogen, a precursor or a large ligand, or was on Mo or a silicide.", "In all 26 whole reactions that were checked against tabulated enthalpies (of metal halides, carbonyls and RuO₄), all four methods put the way from the gaseous precursor to the film too far uphill, by a mean 1.6 to 1.9 eV a molecule (47% to 57% of the mean size). Their spread doesn't show this error, and how it's shared among the steps is unknown.", "That check is of clean faces. Among spectators only two values were checked, water's binding among O on Ru and CO's barrier to burning among O on Rh (with 0.44 of a layer, against the measured 0.5), and the mean absolute error was 0.18 eV (20% of the mean size) in rev-vdW-DF2, 0.33 (37%) in r²SCAN+rVV10, 0.18 (21%) in optB88-vdW and 0.27 (30%) in RPBE. These are too few for a pass.", "A lower arrangement may exist. A fragment that is no step's reactant has seldom had such a start.", "Of 161 random states and tops on covered faces, a search twice as long from another seed found one lower by over 0.1 eV for 29 (18%), by 1.12 eV at most, and only a higher one for 25. It found one for 1 of the 2 that had none.", "In 14 random cases with no spin in the narrower cells, VASP's r²SCAN+rVV10 gave the saddles' heights over their two ends within 0.008 eV of this program's on average (1.0% of their mean size), and 0.04 eV at worst."], "outcome": "The top is a saddle that was converged on DFT's forces, with a negative curvature along its mode. DFT relaxations from its two sides gave the structures before and after it. Those could stop at 0.05 eV/Å, so either may be a shelf and no true minimum.", "top_above_the_reactants_eV": {"covered": {"rev-vdW-DF2": 1.08, "r²SCAN+rVV10": 1.19, "optB88-vdW": 0.94, "RPBE": 0.6, "range": "0.59 eV, 62% of their mean size (0.25 eV without RPBE)"}, "clean": {"r²SCAN+rVV10": 1.34, "optB88-vdW": 1.04, "RPBE": 0.51}}, "top_above_the_free_molecule_eV": {"covered": {"rev-vdW-DF2": -0.23, "r²SCAN+rVV10": -0.54, "optB88-vdW": -0.3, "RPBE": 1.71, "range": "2.25 eV, 324% of their mean size (0.31 eV without RPBE)", "signs": "differ, but only by RPBE's"}, "clean": {"r²SCAN+rVV10": -1.05, "optB88-vdW": -0.81, "RPBE": 0.9}}, "rise_of_the_top_from_the_clean_face_eV": {"r²SCAN+rVV10": 0.51, "optB88-vdW": 0.51, "RPBE": 0.81, "signs": "agree"}, "rates": {"about": "By transition-state theory, at kT/h over the highest in free energy of the top and the two sides, with no tunnelling, diffusion or count of equivalent paths. Where two fragments meet, a constant is per site, and is to be multiplied by both coverages. The adsorbate's atoms vibrate harmonically on a rigid slab, with imaginary modes and those under 50 cm⁻¹ raised to that, which understates the entropy of what is loosely bound. They leave out the layer's own vibrations and the entropy of its arrangements. The products apart have no energy here, so no rise to them is counted.", "°C": [200, 300, 400], "forward": {"rev-vdW-DF2_zero_point_change_to_the_top_eV": -0.14, "rev-vdW-DF2_prefactor_over_the_top_at_300_°C_per_s": "6.7e+12", "log10_rate_constant_per_s": {"rev-vdW-DF2": [2.8, 4.6, 5.8], "r²SCAN+rVV10": [1.6, 3.6, 5.0], "optB88-vdW": [4.2, 5.8, 6.9], "RPBE": [7.9, 8.8, 9.4], "range": [6.3, 5.2, 4.4], "range_without_RPBE": [2.6, 2.2, 1.9]}}, "from_the_gas": {"about": "Of an ideal gas that is trapped at every collision, and then either leaves or takes this step, on 15 sites a nm². It assumes a free way to where the path begins, which may be a ready hole in the layer, so the real chance may be orders of magnitude lower.", "collisions_per_site_and_s_at_10_Pa": [4800.0, 4300.0, 4000.0], "log10_chance_per_collision_if_the_way_in_is_free": {"rev-vdW-DF2": [-1.3, -1.9, -2.3], "r²SCAN+rVV10": [0.0, -0.1, -0.3], "optB88-vdW": [-0.6, -1.2, -1.7], "RPBE": [-21.9, -18.9, -16.8], "range": [21.9, 18.8, 16.5], "range_without_RPBE": [1.3, 1.8, 2.0]}}}, "in_rev-vdW-DF2": {"apart": {"Ru(PhEt)(chd)*": "C to 1 Ru (×5)"}, "along_the_path": {"before": {"eV_against_the_top_on_the_structures_mesh": -0.54, "parting_C26–H27_Å": 1.13, "bonded": "no bond to the slab"}, "top": {"eV_against_the_top_on_the_structures_mesh": 0.0, "parting_C26–H27_Å": 1.59, "bonded": "C to 1 Ru; H to 1 Ru"}, "after": {"eV_against_the_top_on_the_structures_mesh": -0.44, "parting_C26–H27_Å": 2.45, "bonded": "C to 1 Ru; H to 3 Ru; H to 1 Ru"}}, "at_the_top": {"bonds_to_the_slab_Å": {"C26–Ru(s)": [2.31], "H27–Ru(s)": [1.72]}, "own_bonds_Å": {"C2–C6": 1.53, "Ru1–C9": 2.24, "C6–C9": 1.5, "Ru1–C10": 2.23, "C9–C10": 1.42, "Ru1–C12": 2.21, "C10–C12": 1.43, "Ru1–C14": 2.26, "C12–C14": 1.42, "Ru1–C16": 2.23, "C14–C16": 1.42, "Ru1–C18": 2.24, "C9–C18": 1.42, "C16–C18": 1.42, "Ru1–C20": 2.13, "Ru1–C22": 2.13, "C20–C22": 1.43, "Ru1–C24": 2.18, "C22–C24": 1.44, "C24–C26": 1.51, "C26–C29": 1.51, "Ru1–C32": 2.16, "C20–C32": 1.44, "C29–C32": 1.51}, "bader_charge_e": -0.16, "bader_charges_e": {"Ru1": 0.64, "C2": 0.02, "C6": 0.06, "C9": -0.06, "C10": -0.09, "C12": -0.07, "C14": -0.08, "C16": -0.09, "C18": -0.11, "C20": -0.11, "C22": -0.12, "C24": -0.11, "C26": -0.13, "C29": 0.04, "C32": -0.11}, "work_function_eV": {"the_layer_alone": 4.18, "with_it": 3.56}, "wavenumbers_cm-1": "895i 30 32 48 53 60 89 95 113 137 161 167 200 234 249 306 319 353 367 386 397 405 434 456 478 489 540 556 569 612 629 662 753 771 783 788 812 818 831 849 850 874 892 899 910 922 950 965 977 992 993 1001 1007 1041 1048 1060 1080 1108 1119 1123 1169 1182 1211 1220 1228 1283 1284 1297 1319 1342 1353 1375 1392 1395 1405 1422 1431 1434 1446 1476 1494 1639 2491 2821 2838 2888 2921 2950 2969 2986 3000 3021 3023 3034 3058 3068 3073 3080 3092", "to_the_nearest_spectators_Å": ["H25–H(l) 2.30", "H5–H(l) 2.48", "H28–N(l) 3.19"], "structure_Å": "Ru1 0.00 0.00 4.33; C2 0.13 -4.66 3.71; H3 -0.67 -4.65 2.95; H4 -0.31 -4.98 4.67; H5 0.86 -5.42 3.39; C6 0.78 -3.28 3.82; H7 1.20 -3.00 2.84; H8 1.62 -3.31 4.54; C9 -0.21 -2.23 4.25; C10 -0.33 -1.81 5.60; H11 0.35 -2.22 6.35; C12 -1.26 -0.79 5.97; H13 -1.30 -0.45 7.00; C14 -2.14 -0.25 5.00; H15 -2.85 0.53 5.28; C16 -2.02 -0.66 3.65; H17 -2.64 -0.19 2.87; C18 -1.08 -1.65 3.27; H19 -0.98 -1.94 2.22; C20 1.67 1.10 5.07; H21 1.98 1.04 6.12; C22 0.66 2.00 4.63; H23 0.15 2.69 5.32; C24 0.31 1.86 3.24; H25 -0.56 2.42 2.88; C26 1.46 1.77 2.25; H27 0.48 1.06 1.20; H28 1.92 2.77 2.15; C29 2.46 0.72 2.67; H30 3.50 1.10 2.59; H31 2.43 -0.19 1.98; C32 2.14 0.19 4.05; H33 2.76 -0.65 4.38; Ru(s) 1.30 1.88 -0.06; H(l) -2.76 2.55 2.23; H(l) 2.57 -6.77 2.21; N(l) 4.04 4.93 1.15"}}, "notes": ["In RPBE the reactant lies above the free molecule at this structure, so barriers and rates from that state mean little there."], "doubts": ["The barrier to getting through the layer from the gas has no estimate here, and may be what limits this step."], "run_times": ["a search for a fragment's layers with the learned potential PET-MAD (162 atoms): 2,599 s on 16 vCPUs (AMD EPYC).", "anneals by molecular dynamics, and relaxations with a learned potential, and not DFT (112 atoms): 93 s on one shared H100.", "relaxations with a learned potential, and not DFT (112 atoms): 1 s on one shared H100.", "rev-vdW-DF2 relaxation of a slab in our DFT code, 4 runs (112 atoms): 84 to 139 s each on 16 vCPUs (AMD EPYC).", "rev-vdW-DF2 single point on a slab in our DFT code, with a search for lower electronic states, 4 runs (112 to 145 atoms): 53 to 1,035 s each on 16 vCPUs (AMD EPYC).", "a search for a fragment's poses with the learned potential PET-MAD (133 atoms): 677 s on 16 vCPUs (AMD EPYC).", "a search for a step's saddles with the learned potential PET-MAD, 2 runs (133 to 145 atoms): 2,397 to 4,524 s each on 16 vCPUs (AMD EPYC, Intel Xeon).", "a search for a fragment's poses among spectators with the learned potential PET-MAD (145 atoms): 406 s on 16 vCPUs (Intel Xeon).", "rev-vdW-DF2 search for a saddle and its ends in our DFT code, with the learned potential PET-MAD choosing the steps (145 atoms): 2,209 s on 16 vCPUs (AMD EPYC).", "r²SCAN+rVV10 single point on a slab in our DFT code, with a search for lower electronic states, 2 runs (112 to 145 atoms): 317 to 1,001 s each on 16 vCPUs (AMD EPYC, Intel Xeon).", "optB88-vdW single point on a slab in our DFT code, with a search for lower electronic states, 2 runs (112 to 145 atoms): 142 to 270 s each on 16 vCPUs (AMD EPYC).", "RPBE single point on a slab in our DFT code, with a search for lower electronic states, 2 runs (112 to 145 atoms): 80 to 192 s each on 16 vCPUs (AMD EPYC, Intel Xeon).", "rev-vdW-DF2 force constants of an adsorbate by finite differences in our DFT code, 6 runs (145 atoms): 1,296 to 3,371 s each on 16 vCPUs (AMD EPYC, Intel Xeon)."]}